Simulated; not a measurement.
{"formula": "Zn2GaPN4", "space_group": "I-4", "property": "point defect", "of": {"defect": "O on N's site"}, "method": {"name": "HSE06 supercell at one k-point, with the atoms held where r²SCAN left them after a search in PBEsol, and corrected for its size", "program": "VASP 6.6.1, with our DFT code for the band gap and the permittivities, and pydefect 0.10.1 for the correction", "known_error": "Twenty donors' levels were 0.13 eV from measured ones on average, but the eight deeper than 0.1 eV were 0.3 off and the worst 1.2."}, "notes": ["Charges from +1 to −1 were calculated, in a supercell of 80 atoms whose images lie 9.6 Å apart. There, at one mean-value k-point, away from Γ, VASP relaxed nine defect structures with PBEsol, and then, with r²SCAN, the best at each charge that the defect held. A relaxation stops, often at its first step in the second functional, once it is predicted to gain under 4 meV more in the first or 8 meV in the second, and that gain is counted. One that runs out of steps may have up to 50 meV left. The size correction (after Kumagai and Oba) uses a static permittivity of 9.9 to 10.0 by axis.", "Only the nearest neighbours are listed, so longer bonds may be left out.", "The remaining notes are on the crystal's structure and ground state.", "The gap in r²SCAN is typically 20 to 30% too narrow, by our tests."], "caution": "Some of these results are doubtful; see the notes after them.", "values": {"host_band_gap_eV": 3.88, "stable_charges": null, "transition_levels": [{"charges": "+1/0", "above_valence_band_eV": null, "below_conduction_band_eV": null}, {"charges": "0/-1", "above_valence_band_eV": null, "below_conduction_band_eV": null}]}, "structure": {"cell": {"a": 4.471, "c": 8.479}, "sites": [["Zn", "2a", 0, 0, 0], ["Zn", "2c", 0, 0.5, 0.25], ["Ga", "2b", 0, 0, 0.5], ["P", "2d", 0, 0.5, 0.75], ["N", "8g", 0.2047, 0.7216, 0.6363]], "relaxed_in": "r²SCAN", "starting_structure": "a calculated one from the Alexandria database"}, "ground_state": {"method": "r²SCAN", "program": "our DFT code", "energy_above_hull_meV_per_atom": 12, "magnetic_order": "none"}, "notes_on_the_results": {"notes": ["VASP then ran HSE06 on two of the defect's structures and on the perfect cell, with the atoms held. Those are the states that were stable in r²SCAN or might become so, and the hybrid hasn't tested any other charge. The valence-band top is the perfect cell's highest level, moved by r²SCAN's step from its k-point to the true top, and the gap of 3.9 eV is HSE06's by our DFT code.", "As the Fermi level rises through the gap, the defect's charge seems to go from +1 to 0, then −1. (+1/0) isn't settled: at a charge of 0, the search for a trapped electron found only one that has at most a quarter of its orbital on any one atom, and whose depth this method can't give. Whatever that state's energy, the charges +1 and −1 cross 3.85 eV above the valence-band top and 0.03 eV below the conduction-band bottom, so the donor level is at least that deep. (0/−1) isn't settled: at a charge of 0, the search for a trapped electron found only one that has at most a quarter of its orbital on any one atom, and whose depth this method can't give. The charge of −1 may not be stable at all, since the state at a charge of 0 may lie lower.", "Counting from the valence-band top, the study from r²SCAN's energies, in the same gap, has (+1/−1) unsettled at 3.80 eV.", "At a charge of +1, it has 1 P at 1.65 Å, 1 Ga at 2.01 Å and 1 Zn at 2.17 Å, where N had 1 P at 1.66 Å, 1 Ga at 1.93 Å and 2 Zn at 2.02 to 2.05 Å (of which 1 Zn is now 2.28 Å away). At a charge of −1, it has 1 P at 1.54 Å and 1 Zn at 2.01 Å, where N had 1 P at 1.66 Å, 1 Ga at 1.93 Å and 2 Zn at 2.02 to 2.05 Å (of which 1 Zn is now 2.46 Å away and 1 Ga is now 2.16 Å away), and lies 0.5 Å off the site.", "HSE06 often makes so wide a gap too narrow, by a few tenths of an eV or, in the widest, by over 2 eV, so levels may lie further from one edge or both than is given, and one just inside the true gap may be missed.", "The remaining notes are on the crystal's structure and ground state.", "The crystal lies 12 meV per atom above another structure of this formula, one from our own calculations in space group Pc."]}, "run_times": {"this_property": ["Our DFT code, r²SCAN single point (8 atoms, 5×5×5 k-mesh): 6 s on 4 vCPUs (AMD EPYC).", "Our DFT code, HSE06 single point with band energies (8 atoms, 5×5×5 k-mesh, bands at 3 k-points): 32 s on 16 vCPUs (AMD EPYC).", "Our DFT code, r²SCAN single point with band energies (8 atoms, 245 k-points, bands at 4 k-points): 9 s on 4 vCPUs (AMD EPYC).", "Our DFT code, r²SCAN DFPT Γ-point phonons, permittivity and Born charges with their ground state (8 atoms, 5×5×5 k-mesh, further k-points of its own for the field's response): 9 s on 16 vCPUs (AMD EPYC).", "pydefect, finite-size charge corrections, 17 runs: 2 to 4 s each on 4 vCPUs (AMD EPYC), summing to 49 s.", "Its runs, timed or not, include those on the perfect crystal, and the semilocal search for the defect's structures."]}}